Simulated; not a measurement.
{"formula": "Fe4O3F5", "space_group": "Cm", "property": "electric field gradients and quadrupole couplings", "method": {"name": "r²SCAN+U (U = 2.5 eV on Fe)", "program": "dft", "known_error": "In our tests on 74 crystals, none a known magnet or with a U, 83 quadrupole couplings lay typically 10% from the measured ones, but small ones can be far off, and in four salts with nearly degenerate d orbitals Fe's Mössbauer splittings were mostly 1.6 to 3 times too large."}, "notes": ["The gradients are for atoms at rest. Vzz is the tensor's principal value of largest size. A coupling is the size of eQVzz/h, for the isotope's tabulated quadrupole moment Q (Stone, IAEA, INDC(NDS)-0833, 2021). A site's number counts its element's sites in the structure's order.", "The gradients are those of the magnetic state, whose order, uneven filling of the orbitals or slight distortion can give a site a gradient or an asymmetry that the structure's symmetry forbids. Where it makes a site's atoms differ, the largest is given. An NQR line leaves out the hyperfine field of that order, which would split it.", "The remaining notes are on the crystal's structure and ground state.", "In our tests on five chlorides and bromides, the gap in r²SCAN with a U was up to 1.5 eV too narrow. We have tested no fluoride, whose gap may be several eV too narrow.", "r²SCAN+U can choose the wrong magnetic order, or give one to a crystal that really has none."], "caution": "Some of these results are doubtful; see the notes after them.", "values": {"sites": {"Fe1": {"Vzz_1e21_V_per_m2": -14.9, "asymmetry": 0.12}, "Fe2": {"Vzz_1e21_V_per_m2": 8.79, "asymmetry": 0.23}, "Fe3": {"Vzz_1e21_V_per_m2": 10.9, "asymmetry": 0.18}, "Fe4": {"Vzz_1e21_V_per_m2": -13.0, "asymmetry": 0.16}, "Fe5": {"Vzz_1e21_V_per_m2": -8.23, "asymmetry": 0.96}, "Fe6": {"Vzz_1e21_V_per_m2": -10.6, "asymmetry": 0.62}, "O1": {"Vzz_1e21_V_per_m2": -4.85, "asymmetry": 0.19, "Vzz_axis": "at 89° to its shortest bond (to Fe)", "isotope": "17O", "quadrupole_coupling_size_MHz": 3.0, "highest_NQR_line_MHz": 0.894}, "O2": {"Vzz_1e21_V_per_m2": -4.05, "asymmetry": 0.01, "Vzz_axis": "at 88° to its shortest bond (to Fe)", "isotope": "17O", "quadrupole_coupling_size_MHz": 2.51, "highest_NQR_line_MHz": 0.752}, "O3": {"Vzz_1e21_V_per_m2": -4.37, "asymmetry": 0.17, "Vzz_axis": "at 90° to its shortest bond (to Fe)", "isotope": "17O", "quadrupole_coupling_size_MHz": 2.71, "highest_NQR_line_MHz": 0.807}, "O4": {"Vzz_1e21_V_per_m2": -4.96, "asymmetry": 0.29, "Vzz_axis": "at 90° to its shortest bond (to Fe)", "isotope": "17O", "quadrupole_coupling_size_MHz": 3.07, "highest_NQR_line_MHz": 0.905}, "O5": {"Vzz_1e21_V_per_m2": -4.96, "asymmetry": 0.46, "Vzz_axis": "at 90° to its shortest bond (to Fe)", "isotope": "17O", "quadrupole_coupling_size_MHz": 3.07, "highest_NQR_line_MHz": 0.886}, "O6": {"Vzz_1e21_V_per_m2": -4.64, "asymmetry": 0.42, "Vzz_axis": "at 89° to its shortest bond (to Fe)", "isotope": "17O", "quadrupole_coupling_size_MHz": 2.87, "highest_NQR_line_MHz": 0.835}, "F1": {"Vzz_1e21_V_per_m2": -6.83, "asymmetry": 0.29}, "F2": {"Vzz_1e21_V_per_m2": -7.18, "asymmetry": 0.4}, "F3": {"Vzz_1e21_V_per_m2": -8.3, "asymmetry": 0.94}, "F4": {"Vzz_1e21_V_per_m2": -8.25, "asymmetry": 0.91}, "F5": {"Vzz_1e21_V_per_m2": -8.23, "asymmetry": 0.95}, "F6": {"Vzz_1e21_V_per_m2": -8.31, "asymmetry": 0.94}}}, "structure": {"cell": {"a": 9.403, "b": 6.087, "c": 10.23, "beta": 112.85}, "sites": [["Fe", "2a", 0, 0, 0], ["Fe", "2a", 0.2417, 0, 0.5105], ["Fe", "2a", 0.484, 0, 0.0155], ["Fe", "2a", 0.7434, 0, 0.5031], ["Fe", "4b", 0.1231, 0.2413, 0.7481], ["Fe", "4b", 0.3721, 0.2631, 0.2475], ["O", "2a", 0.0736, 0, 0.8546], ["O", "2a", 0.1765, 0, 0.6602], ["O", "2a", 0.4127, 0, 0.1636], ["O", "2a", 0.666, 0, 0.653], ["O", "2a", 0.8184, 0, 0.3522], ["O", "2a", 0.9254, 0, 0.1504], ["F", "2a", 0.3143, 0, 0.3556], ["F", "2a", 0.5614, 0, 0.8539], ["F", "4b", 0.0904, 0.261, 0.403], ["F", "4b", 0.147, 0.2441, 0.1038], ["F", "4b", 0.3408, 0.2654, 0.9021], ["F", "4b", 0.3986, 0.2622, 0.6045]], "relaxed_in": "r²SCAN+U (U = 2.5 eV on Fe)", "starting_structure": "a calculated one from the Materials Project"}, "ground_state": {"method": "r²SCAN+U", "program": "dft", "energy_above_hull_meV_per_atom": 44, "magnetic_order": "ferrimagnetic"}, "notes_on_the_results": {"notes": ["By Löwdin's projections, O1's p orbital along the axis of Vzz holds 1.80 electrons, and the two across it 1.70 each on average; O4's p orbital along the axis of Vzz holds 1.80 electrons, and the two across it 1.70 each on average; O5's p orbital along the axis of Vzz holds 1.80 electrons, and the two across it 1.70 each on average. These counts move charge from anions to cations, so they compare only between sites with like neighbours, and to about 0.03 electron. In our tests an imbalance of under 0.2 electron followed the gradient poorly.", "Where the asymmetry is near 1, Vzz's sign and axis say little.", "The remaining notes are on the crystal's structure and ground state.", "Another structure of this formula, one from the Materials Project in space group Imm2, lies 6 meV per atom below the crystal.", "The electrons with a U may settle in several states, and this is the lowest that a search found in this cell."]}, "run_times": {"this_property": ["r²SCAN+U single point with electric field gradients (24 atoms, 147 k-points, spin-polarised): 68 s on 16 vCPUs (Intel Xeon).", "r²SCAN+U single point (24 atoms, 147 k-points, spin-polarised): 1.8 min on 16 vCPUs (Intel Xeon).", "Together these used 46 vCPU-minutes."]}}